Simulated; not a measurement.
{"formula": "Y6GaP2Se3", "space_group": "C2/m", "property": "relaxed structure and formation energy", "method": {"name": "r²SCAN", "program": "dft", "known_error": "On compounds other than oxides and halides in our tests, it missed measured formation enthalpies by 0.06 eV per atom and volumes by 1.6% on average. Its competing phases and elements may have used any of our builds. Put on one zero, their energies agreed within 0.13 meV per atom in nine of ten, but about one magnetic run in fifty ended in another state."}, "notes": ["A learned potential took the relaxation's first steps, and DFT finished it. No distortion of lower symmetry was looked for, except any that an order of spins or orbitals brings, so the crystal may be unstable against one.", "The hull is built from a list of measured and predicted phases of these elements, in the same method. Most of those were relaxed by a learned potential and then loosely by DFT, which in a few left the potential's cell as it was.", "In our tests the cohesive energies of 22 transition metals missed by 0.4 eV per atom on average, and a compound carries its elements' errors in proportion.", "The states at the Fermi level are averaged over about 0.1 eV.", "A label such as Y1 counts that element's sites, in the structure's order.", "Our list of phases has no other structure of this formula, so none was compared."], "structure": {"cell": {"a": 17.88, "b": 4.021, "c": 8.263, "beta": 103.99}, "sites": [["Y", "4i", 0.1633, 0, 0.0941], ["Y", "4i", 0.1716, 0, 0.5716], ["Y", "4i", 0.4965, 0, 0.753], ["Ga", "2a", 0, 0, 0], ["P", "4i", 0.3322, 0, 0.6642], ["Se", "2c", 0, 0, 0.5], ["Se", "4i", 0.3315, 0, 0.169]], "relaxed_in": "r²SCAN", "before_relaxation": {"source": "a calculated one from the Alexandria database", "space_group": "C2/m", "cell": {"a": 17.898, "b": 4.025, "c": 8.285, "beta": 103.99}, "sites": [["Y", "4i", 0.1645, 0, 0.0953], ["Y", "4i", 0.172, 0, 0.5713], ["Y", "4i", 0.4963, 0, 0.7511], ["Ga", "2a", 0, 0, 0], ["P", "4i", 0.3325, 0, 0.6648], ["Se", "2c", 0, 0, 0.5], ["Se", "4i", 0.3321, 0, 0.1689]]}}, "values": {"formation_energy_eV_per_atom": -1.821, "energy_above_hull_meV_per_atom": 24, "cohesive_energy_eV_per_atom": 5.31, "band_gap_eV": 0.0, "states_at_fermi_level_per_eV_per_atom": 0.27, "unenhanced_sommerfeld_coefficient_mJ_per_K2_per_mol_of_atoms": 0.63, "density_g_per_cm3": 5.2, "volume_Å3_per_atom": 24.02, "magnetic_order": "none", "dimensions_of_bonding": 3, "is_polar": false, "nearest_neighbours_Å": {"Y–P": 2.79, "Y–Ga": 2.83, "Y–Se": 2.91}, "neighbours": {"Y1": "2 P at 2.82 Å, 1 Ga at 2.83 Å and 3 Se (1 at 2.92 and 2 at 2.98 Å)", "Y2": "3 P at 2.79 Å and 3 Se (2 at 2.95 and 1 at 2.98 Å) [YP₃Se₃ octahedron, angles 86 to 92°]", "Y3": "1 P at 2.85 Å, 2 Ga at 2.85 Å and 3 Se (2 at 2.91 and 1 at 2.99 Å) [YPSe₃, with angles of 87, 91 and 178°]", "Ga": "6 Y (2 at 2.83 and 4 at 2.85 Å) [octahedron]", "P": "6 Y (3 at 2.79, 2 at 2.82 and 1 at 2.85 Å)", "Se1": "6 Y (4 at 2.91 and 2 at 2.98 Å)", "Se2": "6 Y at 2.92 to 2.99 Å"}, "shortest_distances_of_other_pairs_Å": {"Y–Y": 3.86}, "lowest_mixture_of_other_formulas": [{"formula": "Y2PSe", "space_group": "R-3m", "share_of_atoms": 0.667, "formation_energy_eV_per_atom": -2.048, "structure_is_by_analogy": true}, {"formula": "Y2GaSe", "space_group": "Cmcm", "share_of_atoms": 0.333, "formation_energy_eV_per_atom": -1.439, "structure_is_from": "Alexandria"}], "energy_above_that_mixture_meV_per_atom": 24}, "notes_on_the_results": {"notes": ["Through its 2 P and 3 Se, Y1 shares edges with 8 Y, and corners with 9 Y (Y–P/Se–Y 87 to 180°). Through its 3 P and 3 Se, Y2 shares edges with 12 Y, and corners with 6 Y (Y–P/Se–Y 179 to 180°). Through its 1 P and 3 Se, Y3 shares edges with 5 Y, and corners with 10 Y (Y–P/Se–Y 87 to 180°). That count leaves out Ga.", "The formation energy is relative to hcp Y (ferromagnetic in r²SCAN, unlike the real metal; the moments lower that metal by about 40 meV per Y atom), α-Ga, black P (measured enthalpies usually start from red P or else from white P, which lies higher) and trigonal Se.", "No lower state came from starting with parallel spins."]}, "run_times": {"relaxation_and_ground_state": ["The learned potential PET-MAD, first guess at the structure, which DFT may not use (12 atoms): 15 s on 4 vCPUs (Intel Xeon).", "r²SCAN single point, 2 runs (12 atoms): 16 s (36 k-points, spin-polarised) and 16 s (135 k-points, light settings) on 4 vCPUs (AMD EPYC).", "r²SCAN single point, 3 runs (12 atoms): from 10 s (135 k-points, spin-polarised, light settings) to 12 s (288 k-points) on 16 vCPUs, summing to 33 s.", "r²SCAN relaxation (12 atoms, 144 k-points, 5 steps): 16 s on 16 vCPUs (AMD EPYC).", "r²SCAN single point with band energies (12 atoms, 160 k-points, bands at 225 k-points): 15 s on 16 vCPUs (AMD EPYC).", "Together these used 20 vCPU-minutes."]}}